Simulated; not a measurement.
{"subject": "A step of wet etching: the Si–O bond of SiF₃–OSi(OH)₃, attacked in water by H₃PO₄, with 6 further water molecules", "context": "The cluster is a free molecule that stands for one site of SiO₂, with no lattice to hold it. The etchant is met in hot phosphoric acid. Clusters and etchants are crossed systematically, so this needn't be a workable etch, and one step's rate isn't a film's etch rate.", "cluster_smiles": "O[Si](O)(O)[O:2][Si:1](F)(F)F", "etchant_smiles": "[OH:3]P(O)(O)=O", "numbered_atoms": "1 is the centre, 2 leaves it, and 3 or an atom like it attacks. Protons on N, O, S and halogens are free to move, so the names are of the starting forms.", "total_charge": 0, "method": {"search": "A learned potential (OrbMol-v2), with a correction for the solvent that we fitted to DFT, searched at random for the complexes, intermediates and saddles, with protons passing directly or by way of the other molecules. It kept only paths on which the named etchant breaks the named bond, though a water may bind the centre too, and which leave the cluster's other bonds whole. So an attack by another of the molecules, on another bond or on a capping group may be faster. Most of that search ran on a quicker network that we taught to copy the potential, which then refined the lowest. All structures are closed shells, so no path by way of radicals, or of the solid's own electrons and holes, was searched.", "structures_and_vibrations": "B3LYP-D4 in PySCF, in a C-PCM continuum of water with SMD's radii (but at least 2 Å for metals), then converged the lowest candidates, followed each saddle downhill to both its ends by relaxations in short steps, and gave the vibrations, by differences of its forces. Its basis is def2-SVP on H to F, and def2-TZVP on heavier atoms without the main groups' f functions, with diffuse functions on N, chalcogens and halogens. Every structure, vibration and energy here is from DFT or beyond. ", "energies": "Final energies are single points by PySCF, in the def2-TZVPD basis with density fitting, in SMD's continuum of water at 25 °C, with SMD18's radii for Br and I and at least 2 Å for each metal. Elements past Kr have def2's scalar-relativistic core potentials, and there is no other relativity, no spin–orbit coupling and no counterpoise correction. The second continuum is C-PCM, with 1.2 times the van der Waals radii (1.32 Å for H, and at least 2.4 Å for metals) and no surface tensions. The values in a vacuum are on the same structures. There most ions with two or more negative charges don't bind their last electrons, which only the basis holds in. CCSD(T) is a composite estimate of its basis limit in a vacuum, with ωB97M-V's solvation energy added: Hartree–Fock in quadruple zeta, MP2's correlation extrapolated from triple and quadruple zeta (both by PySCF), and Psi4's DLPNO-CCSD(T) less its local MP2 in triple zeta, with its normal cut-offs, but for a tight one on pairs and looser ones on triples. The bases are jun-cc-pV(n+d)Z for H, B to F and Al to Cl, cc-pwCVnZ for the d block, and aug-cc-pwCVnZ less its highest diffuse shell for the heavier p block, with core potentials from Cu on. The d block's outer cores and the heavier p block's d shells are correlated, and other cores are frozen. On 14 small reactions of ours, the local approximation was 0.014 eV (0.6% of their mean size) from canonical CCSD(T) on average, and at most 0.04 eV (3%), and bound every complex a little too weakly.", "charges_and_bond_orders": "Charges, Wiberg's bond orders (both in intrinsic atomic orbitals) and frontier levels are ωB97M-V's in SMD. Atoms are numbered by their lines in that point's own structure, and angles are in degrees.", "free_energies": "A free energy adds to each method's energy the zero-point and thermal terms of a rigid rotor and harmonic oscillator, with Grimme's free-rotor entropy for soft modes, at 1 mol/L. Each state is the lowest arrangement that was found for it, with no symmetry number or entropy of conformers, so values are for one bond. Changes of conformer and of hydrogen bonds, the moves of protons away from an intermediate's centre or within the reactants' and products' complexes, and a metal's uptake of water are all taken to be fast.", "barriers_and_rates": "The barrier is the largest rise in free energy along the path, from the separate reactants, their complex, or any intermediate that is reached before that rise's top. B3LYP-D4, with estimated thermal terms, judges which minima off the path are so reached. But where such a minimum seemed deep enough to raise the barrier, and its way in lay within about 30 kJ/mol of that top, ωB97M-V at 25 °C settles it for all methods. Every method's barrier is along the path that is lowest by ωB97M-V, which needn't be its own lowest. Rates are Eyring's, with no tunnelling or recrossing. The continuum is that of pure water at 25 °C at every temperature, which is a rough stand-in for a hot or concentrated bath, and its own entropy is counted in the energy. Bringing molecules together costs a gas's entropy here, so a barrier from the separate reactants probably grows too fast with temperature, by roughly 15 kJ/mol in 100 K, and these rates give no reliable activation energy."}, "known_errors": "These calculations missed their check against measurements, in every method. On 31 measured rates of molecules in water, ωB97M-V's barriers are 13 kJ/mol (17%) off on average, which is over a hundredfold in rate. It orders 49 of 53 clearly different pairs of molecules' rates rightly, but its differences are about as far off as the measured ones are large. Against 19 etch rates of Si, Ge and their compounds, each taken as one site's barrier, it's 27 kJ/mol (30%) off, and orders only 16 of 21 clear pairs rightly, so it doesn't predict selectivities. Its 22 activation energies are 30 kJ/mol (51%) too low on average. No molecule tested an oxidation, fluoride's attack on Si, or any bond of Si or Ge but Si–O, and nothing tested HfO₂, ZrO₂, a low-k film or any III–V compound but AlN. For Si–O bonds, ωB97M-V's barriers are 13 kJ/mol (19%) too high on average for four methylsiloxanes with H₃O⁺ and OH⁻, but 30 (30%) too low against six etch rates of silica. In our own tests, three new searches in place of the one, with an earlier and less thorough way of following them up, moved 102 barriers by 4 kJ/mol (6%) on average, 13 of them by over 10, and by at most 26. Converging and vibrating the structures again in a triple-zeta basis on every atom moved 21 smaller cases' barriers by 1.2 kJ/mol (1.4%) on average, and by at most 4. The forces leave out the grid's response. Adding it, on a finer grid, moved 34 structures' free energies by 0.3 kJ/mol on average (0.4% of a typical barrier), and by at most 3.", "separate_reactants": {"about": "The zero of every level is the cluster alone at 1 mol/L, and the etchant together with its waters at 1 mol/L, each in the continuum.", "cluster": {"centre": "Si6", "centre's_charge": 2.16, "centre's_neighbours": [{"atoms": "Si6–O5", "group": "O(Si), which leaves", "length_ang": 1.58, "bond_order": 0.79, "charge": -1.03, "hydrogen_bonds_accepted": 0}, {"atoms": "Si6–F7", "group": "F", "length_ang": 1.584, "bond_order": 0.66, "charge": -0.57, "hydrogen_bonds_accepted": 0, "angle_from_the_leaving_atom": 112}, {"atoms": "Si6–F8", "group": "F", "length_ang": 1.582, "bond_order": 0.67, "charge": -0.57, "hydrogen_bonds_accepted": 0, "angle_from_the_leaving_atom": 111}, {"atoms": "Si6–F9", "group": "F", "length_ang": 1.584, "bond_order": 0.66, "charge": -0.57, "hydrogen_bonds_accepted": 0, "angle_from_the_leaving_atom": 112}], "highest_filled_eV": -11.769, "lowest_empty_eV": 0.443, "imaginary_modes_counted_as_real_per_cm": ["36i"]}, "etchant_with_its_waters": {"molecules": "H₃PO₄ + 6 H₂O", "highest_filled_eV": -11.023}}, "mechanism": "associative: the centre takes a new group, and the bond breaks afterwards", "lowest_path_found": [{"point": "the reactants' complex", "molecules": "Si₂H₃O₄F₃ + H₃PO₄ + 6 H₂O", "free_energy_at_25_C_kJ_per_mol": {"ωB97M-V": 16.5, "PBE0-D3(BJ)": 17.8, "r²SCAN-D4": 13.3, "LC-ωPBE-D3(BJ)": 19.5, "ωB97M-V in C-PCM": 24.2}, "energy_without_thermal_terms_by_ωB97M-V_kJ_per_mol": -56.7, "centre": "Si6", "centre's_charge": 2.13, "centre's_neighbours": [{"atoms": "Si6–O5", "group": "O(Si), which leaves", "length_ang": 1.579, "bond_order": 0.79, "charge": -1.02, "hydrogen_bonds_accepted": 0}, {"atoms": "Si6–F7", "group": "F", "length_ang": 1.584, "bond_order": 0.66, "charge": -0.56, "hydrogen_bonds_accepted": 0, "angle_from_the_leaving_atom": 114}, {"atoms": "Si6–F8", "group": "F", "length_ang": 1.592, "bond_order": 0.65, "charge": -0.57, "hydrogen_bonds_accepted": 0, "angle_from_the_leaving_atom": 109}, {"atoms": "Si6–F9", "group": "F", "length_ang": 1.583, "bond_order": 0.66, "charge": -0.56, "hydrogen_bonds_accepted": 0, "angle_from_the_leaving_atom": 114}]}, {"point": "held point 1", "what": "No lower saddle was found for this part, in which Si6–O10 forms. In its place this is the structure relaxed with Si6–O10 held apart, from which DFT falls to the bonded side when it's let go.", "force_left_on_that_bond_eV_per_ang": 0.1, "free_energy_at_25_C_kJ_per_mol": {"ωB97M-V": 28.3, "PBE0-D3(BJ)": 22.5, "r²SCAN-D4": 20.5, "LC-ωPBE-D3(BJ)": 26.9, "ωB97M-V in C-PCM": 45.2}, "energy_without_thermal_terms_by_ωB97M-V_kJ_per_mol": -42.1, "centre": "Si6", "centre's_charge": 2.14, "centre's_neighbours": [{"atoms": "Si6–O5", "group": "O(Si), which leaves", "length_ang": 1.572, "bond_order": 0.8, "charge": -1.02, "hydrogen_bonds_accepted": 0}, {"atoms": "Si6–F7", "group": "F", "length_ang": 1.584, "bond_order": 0.66, "charge": -0.56, "hydrogen_bonds_accepted": 0, "angle_from_the_leaving_atom": 113}, {"atoms": "Si6–F8", "group": "F", "length_ang": 1.588, "bond_order": 0.66, "charge": -0.57, "hydrogen_bonds_accepted": 0, "angle_from_the_leaving_atom": 111}, {"atoms": "Si6–F9", "group": "F", "length_ang": 1.583, "bond_order": 0.66, "charge": -0.56, "hydrogen_bonds_accepted": 0, "angle_from_the_leaving_atom": 112}, {"atoms": "Si6–O10", "group": "O(P)", "length_ang": 3.367, "bond_order": 0, "charge": -1.02, "hydrogen_bonds_accepted": 1, "angle_from_the_leaving_atom": 77}]}, {"point": "intermediate 1", "what": "an adduct", "molecules": "Si₂H₅PO₈F₃⁻ + H₃O⁺ + 5 H₂O", "free_energy_at_25_C_kJ_per_mol": {"ωB97M-V": 12.6, "PBE0-D3(BJ)": 8.3, "r²SCAN-D4": 3.5, "LC-ωPBE-D3(BJ)": 10.9, "ωB97M-V in C-PCM": 25.8}, "energy_without_thermal_terms_by_ωB97M-V_kJ_per_mol": -72.7, "centre": "Si6", "centre's_charge": 2.02, "centre's_neighbours": [{"atoms": "Si6–O5", "group": "O(Si), which leaves", "length_ang": 1.63, "bond_order": 0.7, "charge": -1.03, "hydrogen_bonds_accepted": 0}, {"atoms": "Si6–F7", "group": "F", "length_ang": 1.711, "bond_order": 0.49, "charge": -0.61, "hydrogen_bonds_accepted": 1, "angle_from_the_leaving_atom": 92}, {"atoms": "Si6–F8", "group": "F", "length_ang": 1.713, "bond_order": 0.49, "charge": -0.61, "hydrogen_bonds_accepted": 1, "angle_from_the_leaving_atom": 93}, {"atoms": "Si6–F9", "group": "F", "length_ang": 1.631, "bond_order": 0.61, "charge": -0.59, "hydrogen_bonds_accepted": 0, "angle_from_the_leaving_atom": 124}, {"atoms": "Si6–O14", "group": "O(P)", "length_ang": 1.686, "bond_order": 0.61, "charge": -0.97, "hydrogen_bonds_accepted": 0, "angle_from_the_leaving_atom": 117}]}, {"point": "saddle 1", "what": "Between the two ends of its descents, Si6–O20 forms.", "unstable_mode_per_cm": "58i", "that_mode_mostly_changes": ["Si6–O20"], "free_energy_at_25_C_kJ_per_mol": {"ωB97M-V": 24.0, "PBE0-D3(BJ)": 28.7, "r²SCAN-D4": 22.0, "LC-ωPBE-D3(BJ)": 24.3, "ωB97M-V in C-PCM": 44.3}, "energy_without_thermal_terms_by_ωB97M-V_kJ_per_mol": -57.7, "centre": "Si6", "centre's_charge": 2.0, "centre's_neighbours": [{"atoms": "Si6–O5", "group": "O(Si), which leaves", "length_ang": 1.64, "bond_order": 0.67, "charge": -1.02, "hydrogen_bonds_accepted": 0}, {"atoms": "Si6–F7", "group": "F", "length_ang": 1.695, "bond_order": 0.52, "charge": -0.6, "hydrogen_bonds_accepted": 1, "angle_from_the_leaving_atom": 96}, {"atoms": "Si6–F8", "group": "F", "length_ang": 1.664, "bond_order": 0.55, "charge": -0.59, "hydrogen_bonds_accepted": 1, "angle_from_the_leaving_atom": 108}, {"atoms": "Si6–F9", "group": "F", "length_ang": 1.644, "bond_order": 0.58, "charge": -0.6, "hydrogen_bonds_accepted": 0, "angle_from_the_leaving_atom": 108}, {"atoms": "Si6–O10", "group": "O(P)", "length_ang": 1.746, "bond_order": 0.55, "charge": -0.98, "hydrogen_bonds_accepted": 0, "angle_from_the_leaving_atom": 98}, {"atoms": "Si6–O20", "group": "OH₂", "length_ang": 3.046, "bond_order": 0.06, "charge": -0.81, "hydrogen_bonds_accepted": 0, "angle_from_the_leaving_atom": 179}]}, {"point": "intermediate 2", "what": "an adduct", "molecules": "Si₂H₇PO₉F₃⁻ + H₃O⁺ + 4 H₂O", "free_energy_at_25_C_kJ_per_mol": {"ωB97M-V": 4.3, "PBE0-D3(BJ)": 13.4, "r²SCAN-D4": 2.3, "LC-ωPBE-D3(BJ)": 4.9, "ωB97M-V in C-PCM": 22.2}, "energy_without_thermal_terms_by_ωB97M-V_kJ_per_mol": -86.4, "centre": "Si6", "centre's_charge": 1.94, "centre's_neighbours": [{"atoms": "Si6–O5", "group": "O(Si), which leaves", "length_ang": 1.697, "bond_order": 0.6, "charge": -1.02, "hydrogen_bonds_accepted": 0}, {"atoms": "Si6–F7", "group": "F", "length_ang": 1.701, "bond_order": 0.5, "charge": -0.61, "hydrogen_bonds_accepted": 1, "angle_from_the_leaving_atom": 94}, {"atoms": "Si6–F8", "group": "F", "length_ang": 1.711, "bond_order": 0.49, "charge": -0.61, "hydrogen_bonds_accepted": 1, "angle_from_the_leaving_atom": 94}, {"atoms": "Si6–F9", "group": "F", "length_ang": 1.675, "bond_order": 0.53, "charge": -0.64, "hydrogen_bonds_accepted": 0, "angle_from_the_leaving_atom": 96}, {"atoms": "Si6–O10", "group": "O(P)", "length_ang": 1.766, "bond_order": 0.52, "charge": -0.98, "hydrogen_bonds_accepted": 0, "angle_from_the_leaving_atom": 94}, {"atoms": "Si6–O20", "group": "OH₂", "length_ang": 1.983, "bond_order": 0.36, "charge": -0.68, "hydrogen_bonds_accepted": 0, "angle_from_the_leaving_atom": 178}]}, {"point": "saddle 2", "what": "Between the two ends of its descents, H38 moves from O18 to O5.", "unstable_mode_per_cm": "387i", "that_mode_mostly_changes": ["O5–H38", "O18–H38"], "free_energy_at_25_C_kJ_per_mol": {"ωB97M-V": 23.7, "PBE0-D3(BJ)": 31.0, "r²SCAN-D4": 17.0, "LC-ωPBE-D3(BJ)": 23.2, "ωB97M-V in C-PCM": 48.8}, "energy_without_thermal_terms_by_ωB97M-V_kJ_per_mol": -64.1, "centre": "Si6", "centre's_charge": 1.94, "centre's_neighbours": [{"atoms": "Si6–O5", "group": "O(Si), which leaves", "length_ang": 1.794, "bond_order": 0.49, "charge": -0.93, "hydrogen_bonds_accepted": 1}, {"atoms": "Si6–F7", "group": "F", "length_ang": 1.701, "bond_order": 0.5, "charge": -0.61, "hydrogen_bonds_accepted": 1, "angle_from_the_leaving_atom": 91}, {"atoms": "Si6–F8", "group": "F", "length_ang": 1.664, "bond_order": 0.54, "charge": -0.63, "hydrogen_bonds_accepted": 0, "angle_from_the_leaving_atom": 93}, {"atoms": "Si6–F9", "group": "F", "length_ang": 1.688, "bond_order": 0.5, "charge": -0.62, "hydrogen_bonds_accepted": 0, "angle_from_the_leaving_atom": 91}, {"atoms": "Si6–O10", "group": "O(P)", "length_ang": 1.777, "bond_order": 0.51, "charge": -0.98, "hydrogen_bonds_accepted": 0, "angle_from_the_leaving_atom": 90}, {"atoms": "Si6–O20", "group": "OH₂", "length_ang": 1.858, "bond_order": 0.43, "charge": -0.69, "hydrogen_bonds_accepted": 0, "angle_from_the_leaving_atom": 178}], "other_changing_bonds": [{"atoms": "O5–H38", "length_ang": 1.287, "bond_order": 0.34}, {"atoms": "O18–H38", "length_ang": 1.146, "bond_order": 0.48}]}, {"point": "intermediate 3", "what": "an adduct", "molecules": "Si₂H₈PO₉F₃ + 5 H₂O", "free_energy_at_25_C_kJ_per_mol": {"ωB97M-V": 15.5, "PBE0-D3(BJ)": 24.1, "r²SCAN-D4": 12.4, "LC-ωPBE-D3(BJ)": 16.7, "ωB97M-V in C-PCM": 31.6}, "energy_without_thermal_terms_by_ωB97M-V_kJ_per_mol": -74.1, "centre": "Si6", "centre's_charge": 1.95, "centre's_neighbours": [{"atoms": "Si6–O5", "group": "OH(Si), which leaves", "length_ang": 1.872, "bond_order": 0.41, "charge": -0.83, "hydrogen_bonds_accepted": 0}, {"atoms": "Si6–F7", "group": "F", "length_ang": 1.694, "bond_order": 0.51, "charge": -0.61, "hydrogen_bonds_accepted": 1, "angle_from_the_leaving_atom": 90}, {"atoms": "Si6–F8", "group": "F", "length_ang": 1.666, "bond_order": 0.54, "charge": -0.63, "hydrogen_bonds_accepted": 0, "angle_from_the_leaving_atom": 89}, {"atoms": "Si6–F9", "group": "F", "length_ang": 1.683, "bond_order": 0.51, "charge": -0.62, "hydrogen_bonds_accepted": 0, "angle_from_the_leaving_atom": 86}, {"atoms": "Si6–O10", "group": "O(P)", "length_ang": 1.746, "bond_order": 0.54, "charge": -0.98, "hydrogen_bonds_accepted": 0, "angle_from_the_leaving_atom": 91}, {"atoms": "Si6–O20", "group": "OH₂", "length_ang": 1.817, "bond_order": 0.47, "charge": -0.7, "hydrogen_bonds_accepted": 0, "angle_from_the_leaving_atom": 177}]}, {"point": "saddle 3", "what": "Between the two ends of its descents, Si6–O5 breaks and H35 moves from O20 to O19.", "unstable_mode_per_cm": "44i", "that_mode_mostly_changes": ["O5–Si6"], "free_energy_at_25_C_kJ_per_mol": {"ωB97M-V": 38.3, "PBE0-D3(BJ)": 42.7, "r²SCAN-D4": 33.5, "LC-ωPBE-D3(BJ)": 39.5, "ωB97M-V in C-PCM": 53.9}, "energy_without_thermal_terms_by_ωB97M-V_kJ_per_mol": -38.8, "centre": "Si6", "centre's_charge": 2.0, "centre's_neighbours": [{"atoms": "Si6–O5", "group": "OH(Si), which leaves", "length_ang": 2.85, "bond_order": 0.07, "charge": -0.91, "hydrogen_bonds_accepted": 0}, {"atoms": "Si6–F7", "group": "F", "length_ang": 1.671, "bond_order": 0.56, "charge": -0.63, "hydrogen_bonds_accepted": 0, "angle_from_the_leaving_atom": 82}, {"atoms": "Si6–F8", "group": "F", "length_ang": 1.65, "bond_order": 0.57, "charge": -0.61, "hydrogen_bonds_accepted": 0, "angle_from_the_leaving_atom": 73}, {"atoms": "Si6–F9", "group": "F", "length_ang": 1.666, "bond_order": 0.54, "charge": -0.59, "hydrogen_bonds_accepted": 1, "angle_from_the_leaving_atom": 73}, {"atoms": "Si6–O10", "group": "O(P)", "length_ang": 1.758, "bond_order": 0.54, "charge": -0.97, "hydrogen_bonds_accepted": 0, "angle_from_the_leaving_atom": 83}, {"atoms": "Si6–O20", "group": "OH", "length_ang": 1.665, "bond_order": 0.67, "charge": -0.86, "hydrogen_bonds_accepted": 1, "angle_from_the_leaving_atom": 180}], "other_changing_bonds": [{"atoms": "O19–H35", "length_ang": 1.051, "bond_order": 0.6}, {"atoms": "O20–H35", "length_ang": 1.449, "bond_order": 0.22}]}, {"point": "the products' complex", "molecules": "SiH₃PO₅F₃⁻ + SiH₄O₄ + H₃O⁺ + 4 H₂O", "free_energy_at_25_C_kJ_per_mol": {"ωB97M-V": 19.2, "PBE0-D3(BJ)": 17.8, "r²SCAN-D4": 11.3, "LC-ωPBE-D3(BJ)": 18.2, "ωB97M-V in C-PCM": 38.4}, "energy_without_thermal_terms_by_ωB97M-V_kJ_per_mol": -62.1, "centre": "Si6", "centre's_charge": 2.01, "centre's_neighbours": [{"atoms": "Si6–O5", "group": "OH(Si), which leaves", "length_ang": 3.812, "bond_order": 0, "charge": -0.88, "hydrogen_bonds_accepted": 1}, {"atoms": "Si6–F7", "group": "F", "length_ang": 1.709, "bond_order": 0.5, "charge": -0.63, "hydrogen_bonds_accepted": 0}, {"atoms": "Si6–F8", "group": "F", "length_ang": 1.629, "bond_order": 0.61, "charge": -0.59, "hydrogen_bonds_accepted": 0}, {"atoms": "Si6–F9", "group": "F", "length_ang": 1.702, "bond_order": 0.49, "charge": -0.61, "hydrogen_bonds_accepted": 1}, {"atoms": "Si6–O10", "group": "O(P)", "length_ang": 1.684, "bond_order": 0.61, "charge": -0.97, "hydrogen_bonds_accepted": 0}, {"atoms": "Si6–O20", "group": "OH", "length_ang": 1.662, "bond_order": 0.71, "charge": -0.88, "hydrogen_bonds_accepted": 1}]}], "barrier": {"at_25_C_kJ_per_mol": {"ωB97M-V": 38.3, "PBE0-D3(BJ)": 42.7, "r²SCAN-D4": 33.5, "LC-ωPBE-D3(BJ)": 39.5, "ωB97M-V in C-PCM": 53.9}, "range_over_the_methods_kJ_per_mol": 20.4, "that_range_as_percent_of_ωB97M-V's_barrier": 53, "by_ωB97M-V_it_runs": "from the separate reactants to saddle 3", "its_parts_by_ωB97M-V_kJ_per_mol": {"energy_in_a_vacuum": 8.4, "the_continuum": -47.3, "zero_point_energy": 11.4, "thermal_enthalpy": -5.7, "minus_T_times_entropy": 71.4}, "the_same_rise_by_the_structures'_B3LYP-D4_kJ_per_mol": 23.6}, "rates": [{"celsius": 25, "barrier_by_ωB97M-V_kJ_per_mol": 38.3, "log10_of_the_rate_per_second_with_1_mol_per_L_of_etchant": {"ωB97M-V": 6.1, "PBE0-D3(BJ)": 5.3, "r²SCAN-D4": 6.9, "LC-ωPBE-D3(BJ)": 5.9, "ωB97M-V in C-PCM": 3.3}, "log10_of_the_dilute_rate_constant_from_the_separate_reactants_by_ωB97M-V_L_per_mol_s": 6.1}, {"celsius": 80, "barrier_by_ωB97M-V_kJ_per_mol": 51.3, "log10_of_the_rate_per_second_with_1_mol_per_L_of_etchant": {"ωB97M-V": 5.3, "PBE0-D3(BJ)": 4.6, "r²SCAN-D4": 6.0, "LC-ωPBE-D3(BJ)": 5.1, "ωB97M-V in C-PCM": 3.0}}, {"celsius": 160, "barrier_by_ωB97M-V_kJ_per_mol": 70.3, "log10_of_the_rate_per_second_with_1_mol_per_L_of_etchant": {"ωB97M-V": 4.5, "PBE0-D3(BJ)": 4.0, "r²SCAN-D4": 5.1, "LC-ωPBE-D3(BJ)": 4.3, "ωB97M-V in C-PCM": 2.6}}], "another_path": {"mechanism": "associative: the centre takes a new group, and the bond breaks afterwards", "points": ["the reactants' complex", {"point": "saddle 4", "what": "Between the two ends of its descents, Si6–O20 forms and H30 moves from O20 to O16.", "unstable_mode_per_cm": "163i", "that_mode_mostly_changes": ["Si6–O20"], "free_energy_at_25_C_kJ_per_mol": {"ωB97M-V": 31.3, "PBE0-D3(BJ)": 33.0, "r²SCAN-D4": 25.9, "LC-ωPBE-D3(BJ)": 32.9, "ωB97M-V in C-PCM": 44.8}, "energy_without_thermal_terms_by_ωB97M-V_kJ_per_mol": -45.1, "centre": "Si6", "centre's_charge": 2.07, "centre's_neighbours": [{"atoms": "Si6–O5", "group": "O(Si), which leaves", "length_ang": 1.599, "bond_order": 0.75, "charge": -1.02, "hydrogen_bonds_accepted": 0}, {"atoms": "Si6–F7", "group": "F", "length_ang": 1.626, "bond_order": 0.6, "charge": -0.59, "hydrogen_bonds_accepted": 0, "angle_from_the_leaving_atom": 102}, {"atoms": "Si6–F8", "group": "F", "length_ang": 1.597, "bond_order": 0.65, "charge": -0.57, "hydrogen_bonds_accepted": 0, "angle_from_the_leaving_atom": 119}, {"atoms": "Si6–F9", "group": "F", "length_ang": 1.599, "bond_order": 0.64, "charge": -0.57, "hydrogen_bonds_accepted": 0, "angle_from_the_leaving_atom": 119}, {"atoms": "Si6–O20", "group": "OH₂", "length_ang": 2.258, "bond_order": 0.23, "charge": -0.69, "hydrogen_bonds_accepted": 1, "angle_from_the_leaving_atom": 82}]}, {"point": "intermediate 4", "what": "an adduct", "molecules": "Si₂H₄O₅F₃⁻ + H₂PO₄⁻ + 2 H₃O⁺ + 3 H₂O", "free_energy_at_25_C_kJ_per_mol": {"ωB97M-V": 12.4, "PBE0-D3(BJ)": 8.9, "r²SCAN-D4": 0.3, "LC-ωPBE-D3(BJ)": 8.7, "ωB97M-V in C-PCM": 36.1}, "energy_without_thermal_terms_by_ωB97M-V_kJ_per_mol": -76.5, "centre": "Si6", "centre's_charge": 2.0, "centre's_neighbours": [{"atoms": "Si6–O5", "group": "O(Si), which leaves", "length_ang": 1.646, "bond_order": 0.68, "charge": -1.02, "hydrogen_bonds_accepted": 0}, {"atoms": "Si6–F7", "group": "F", "length_ang": 1.63, "bond_order": 0.61, "charge": -0.59, "hydrogen_bonds_accepted": 0, "angle_from_the_leaving_atom": 118}, {"atoms": "Si6–F8", "group": "F", "length_ang": 1.703, "bond_order": 0.5, "charge": -0.62, "hydrogen_bonds_accepted": 1, "angle_from_the_leaving_atom": 93}, {"atoms": "Si6–F9", "group": "F", "length_ang": 1.741, "bond_order": 0.46, "charge": -0.6, "hydrogen_bonds_accepted": 1, "angle_from_the_leaving_atom": 90}, {"atoms": "Si6–O20", "group": "OH", "length_ang": 1.678, "bond_order": 0.67, "charge": -0.86, "hydrogen_bonds_accepted": 1, "angle_from_the_leaving_atom": 122}]}, {"point": "saddle 5", "what": "Between the two ends of its descents, Si6–O10 forms.", "unstable_mode_per_cm": "67i", "that_mode_mostly_changes": ["Si6–O10"], "free_energy_at_25_C_kJ_per_mol": {"ωB97M-V": 44.1, "PBE0-D3(BJ)": 52.1, "r²SCAN-D4": 40.8, "LC-ωPBE-D3(BJ)": 46.8, "ωB97M-V in C-PCM": 61.8}, "energy_without_thermal_terms_by_ωB97M-V_kJ_per_mol": -44.5, "centre": "Si6", "centre's_charge": 1.97, "centre's_neighbours": [{"atoms": "Si6–O5", "group": "O(Si), which leaves", "length_ang": 1.683, "bond_order": 0.63, "charge": -1.02, "hydrogen_bonds_accepted": 0}, {"atoms": "Si6–F7", "group": "F", "length_ang": 1.648, "bond_order": 0.56, "charge": -0.62, "hydrogen_bonds_accepted": 0, "angle_from_the_leaving_atom": 100}, {"atoms": "Si6–F8", "group": "F", "length_ang": 1.715, "bond_order": 0.48, "charge": -0.59, "hydrogen_bonds_accepted": 1, "angle_from_the_leaving_atom": 88}, {"atoms": "Si6–F9", "group": "F", "length_ang": 1.705, "bond_order": 0.51, "charge": -0.62, "hydrogen_bonds_accepted": 1, "angle_from_the_leaving_atom": 91}, {"atoms": "Si6–O10", "group": "O(P)", "length_ang": 2.509, "bond_order": 0.14, "charge": -1.02, "hydrogen_bonds_accepted": 0, "angle_from_the_leaving_atom": 78}, {"atoms": "Si6–O20", "group": "OH", "length_ang": 1.7, "bond_order": 0.65, "charge": -0.87, "hydrogen_bonds_accepted": 1, "angle_from_the_leaving_atom": 159}]}, {"point": "intermediate 5", "what": "an adduct", "molecules": "Si₂H₇PO₉F₃⁻ + H₃O⁺ + 4 H₂O", "free_energy_at_25_C_kJ_per_mol": {"ωB97M-V": 31.7, "PBE0-D3(BJ)": 37.7, "r²SCAN-D4": 26.0, "LC-ωPBE-D3(BJ)": 30.0, "ωB97M-V in C-PCM": 48.3}, "energy_without_thermal_terms_by_ωB97M-V_kJ_per_mol": -54.2, "centre": "Si6", "centre's_charge": 1.92, "centre's_neighbours": [{"atoms": "Si6–O5", "group": "O(Si), which leaves", "length_ang": 1.727, "bond_order": 0.57, "charge": -1.03, "hydrogen_bonds_accepted": 0}, {"atoms": "Si6–F7", "group": "F", "length_ang": 1.695, "bond_order": 0.51, "charge": -0.65, "hydrogen_bonds_accepted": 0, "angle_from_the_leaving_atom": 91}, {"atoms": "Si6–F8", "group": "F", "length_ang": 1.732, "bond_order": 0.46, "charge": -0.59, "hydrogen_bonds_accepted": 1, "angle_from_the_leaving_atom": 89}, {"atoms": "Si6–F9", "group": "F", "length_ang": 1.718, "bond_order": 0.48, "charge": -0.63, "hydrogen_bonds_accepted": 1, "angle_from_the_leaving_atom": 92}, {"atoms": "Si6–O10", "group": "O(P)", "length_ang": 1.898, "bond_order": 0.4, "charge": -0.96, "hydrogen_bonds_accepted": 0, "angle_from_the_leaving_atom": 87}, {"atoms": "Si6–O20", "group": "OH", "length_ang": 1.747, "bond_order": 0.58, "charge": -0.88, "hydrogen_bonds_accepted": 1, "angle_from_the_leaving_atom": 175}]}, {"point": "saddle 6", "what": "Between the two ends of its descents, H38 moves from O18 to O5.", "unstable_mode_per_cm": "577i", "that_mode_mostly_changes": ["O5–H38", "O18–H38"], "free_energy_at_25_C_kJ_per_mol": {"ωB97M-V": 36.6, "PBE0-D3(BJ)": 42.0, "r²SCAN-D4": 27.5, "LC-ωPBE-D3(BJ)": 35.2, "ωB97M-V in C-PCM": 59.4}, "energy_without_thermal_terms_by_ωB97M-V_kJ_per_mol": -51.6, "centre": "Si6", "centre's_charge": 1.93, "centre's_neighbours": [{"atoms": "Si6–O5", "group": "O(Si), which leaves", "length_ang": 1.871, "bond_order": 0.41, "charge": -0.92, "hydrogen_bonds_accepted": 1}, {"atoms": "Si6–F7", "group": "F", "length_ang": 1.71, "bond_order": 0.5, "charge": -0.63, "hydrogen_bonds_accepted": 1, "angle_from_the_leaving_atom": 89}, {"atoms": "Si6–F8", "group": "F", "length_ang": 1.708, "bond_order": 0.5, "charge": -0.61, "hydrogen_bonds_accepted": 1, "angle_from_the_leaving_atom": 177}, {"atoms": "Si6–F9", "group": "F", "length_ang": 1.71, "bond_order": 0.49, "charge": -0.62, "hydrogen_bonds_accepted": 0, "angle_from_the_leaving_atom": 87}, {"atoms": "Si6–O10", "group": "O(P)", "length_ang": 1.776, "bond_order": 0.49, "charge": -0.97, "hydrogen_bonds_accepted": 0, "angle_from_the_leaving_atom": 89}, {"atoms": "Si6–O20", "group": "OH", "length_ang": 1.725, "bond_order": 0.59, "charge": -0.89, "hydrogen_bonds_accepted": 1, "angle_from_the_leaving_atom": 90}], "other_changing_bonds": [{"atoms": "O5–H38", "length_ang": 1.224, "bond_order": 0.4}, {"atoms": "O18–H38", "length_ang": 1.2, "bond_order": 0.43}]}, {"point": "intermediate 6", "what": "an adduct", "molecules": "Si₂H₇PO₉F₃⁻ + H₃O⁺ + 4 H₂O", "free_energy_at_25_C_kJ_per_mol": {"ωB97M-V": 17.6, "PBE0-D3(BJ)": 24.1, "r²SCAN-D4": 10.8, "LC-ωPBE-D3(BJ)": 17.6, "ωB97M-V in C-PCM": 34.5}, "energy_without_thermal_terms_by_ωB97M-V_kJ_per_mol": -67.7, "centre": "Si6", "centre's_charge": 1.94, "centre's_neighbours": [{"atoms": "Si6–O5", "group": "OH(Si), which leaves", "length_ang": 1.924, "bond_order": 0.38, "charge": -0.83, "hydrogen_bonds_accepted": 0}, {"atoms": "Si6–F7", "group": "F", "length_ang": 1.703, "bond_order": 0.5, "charge": -0.6, "hydrogen_bonds_accepted": 1, "angle_from_the_leaving_atom": 89}, {"atoms": "Si6–F8", "group": "F", "length_ang": 1.672, "bond_order": 0.53, "charge": -0.63, "hydrogen_bonds_accepted": 0, "angle_from_the_leaving_atom": 86}, {"atoms": "Si6–F9", "group": "F", "length_ang": 1.692, "bond_order": 0.5, "charge": -0.62, "hydrogen_bonds_accepted": 0, "angle_from_the_leaving_atom": 84}, {"atoms": "Si6–O10", "group": "O(P)", "length_ang": 1.765, "bond_order": 0.52, "charge": -0.97, "hydrogen_bonds_accepted": 0, "angle_from_the_leaving_atom": 89}, {"atoms": "Si6–O20", "group": "OH", "length_ang": 1.75, "bond_order": 0.56, "charge": -0.81, "hydrogen_bonds_accepted": 1, "angle_from_the_leaving_atom": 178}]}, {"point": "saddle 7", "what": "Between the two ends of its descents, Si6–O5 breaks.", "unstable_mode_per_cm": "43i", "that_mode_mostly_changes": ["O5–Si6"], "free_energy_at_25_C_kJ_per_mol": {"ωB97M-V": 25.5, "PBE0-D3(BJ)": 31.7, "r²SCAN-D4": 21.6, "LC-ωPBE-D3(BJ)": 29.9, "ωB97M-V in C-PCM": 35.7}, "energy_without_thermal_terms_by_ωB97M-V_kJ_per_mol": -55.2, "centre": "Si6", "centre's_charge": 1.99, "centre's_neighbours": [{"atoms": "Si6–O5", "group": "OH(Si), which leaves", "length_ang": 2.759, "bond_order": 0.08, "charge": -0.9, "hydrogen_bonds_accepted": 0}, {"atoms": "Si6–F7", "group": "F", "length_ang": 1.689, "bond_order": 0.53, "charge": -0.6, "hydrogen_bonds_accepted": 1, "angle_from_the_leaving_atom": 84}, {"atoms": "Si6–F8", "group": "F", "length_ang": 1.643, "bond_order": 0.58, "charge": -0.6, "hydrogen_bonds_accepted": 0, "angle_from_the_leaving_atom": 73}, {"atoms": "Si6–F9", "group": "F", "length_ang": 1.656, "bond_order": 0.55, "charge": -0.59, "hydrogen_bonds_accepted": 1, "angle_from_the_leaving_atom": 73}, {"atoms": "Si6–O10", "group": "O(P)", "length_ang": 1.765, "bond_order": 0.52, "charge": -0.96, "hydrogen_bonds_accepted": 0, "angle_from_the_leaving_atom": 83}, {"atoms": "Si6–O20", "group": "OH", "length_ang": 1.663, "bond_order": 0.68, "charge": -0.88, "hydrogen_bonds_accepted": 1, "angle_from_the_leaving_atom": 178}]}, "the products' complex"], "barrier_at_25_C_kJ_per_mol": {"ωB97M-V": 44.1, "PBE0-D3(BJ)": 52.1, "r²SCAN-D4": 40.8, "LC-ωPBE-D3(BJ)": 46.8, "ωB97M-V in C-PCM": 61.8}}, "other_minima": [{"point": "intermediate 7", "what": "an adduct", "molecules": "Si₂H₅O₅F₃ + H₃PO₄ + 5 H₂O", "free_energy_at_25_C_kJ_per_mol": {"ωB97M-V": 13.7, "PBE0-D3(BJ)": 13.4, "r²SCAN-D4": 5.6, "LC-ωPBE-D3(BJ)": 11.1, "ωB97M-V in C-PCM": 31.1}, "energy_without_thermal_terms_by_ωB97M-V_kJ_per_mol": -59.2, "centre": "Si6", "centre's_charge": 2.03, "centre's_neighbours": [{"atoms": "Si6–O5", "group": "O(Si), which leaves", "length_ang": 1.632, "bond_order": 0.71, "charge": -1.02, "hydrogen_bonds_accepted": 0}, {"atoms": "Si6–F7", "group": "F", "length_ang": 1.694, "bond_order": 0.51, "charge": -0.61, "hydrogen_bonds_accepted": 1, "angle_from_the_leaving_atom": 95}, {"atoms": "Si6–F8", "group": "F", "length_ang": 1.71, "bond_order": 0.49, "charge": -0.6, "hydrogen_bonds_accepted": 1, "angle_from_the_leaving_atom": 91}, {"atoms": "Si6–F9", "group": "F", "length_ang": 1.624, "bond_order": 0.62, "charge": -0.59, "hydrogen_bonds_accepted": 0, "angle_from_the_leaving_atom": 120}, {"atoms": "Si6–O20", "group": "OH₂", "length_ang": 1.717, "bond_order": 0.58, "charge": -0.73, "hydrogen_bonds_accepted": 0, "angle_from_the_leaving_atom": 121}]}], "net_reaction": {"about": "That bond's reaction with the neutral reagent, between separate molecules in the continuum with no explicit water, each at 1 mol/L but for water, which is pure. Against eight measured equilibria, ωB97M-V's net reactions are 28 kJ/mol (109%) too favourable for the four in which HF replaces a borate's OH, and 6 (47%) off on average for the rest.", "smiles": "O=P(O)(O)O + O[Si](O)(O)O[Si](F)(F)F >> O=P(O)(O)O[Si](F)(F)F + O[Si](O)(O)O", "free_energy_at_25_C_kJ_per_mol": {"ωB97M-V": 23.7, "PBE0-D3(BJ)": 23.8, "r²SCAN-D4": 23.9, "LC-ωPBE-D3(BJ)": 24.0, "CCSD(T)": 24.0, "ωB97M-V in C-PCM": 25.8}, "energy_without_thermal_terms_by_ωB97M-V_kJ_per_mol": 24.8}, "other_saddles_or_held_points": {"about": "These are the structures' own B3LYP-D4 energies, with no thermal terms, above the reactants' complex. None is on the paths above.", "list": [{"between": ["intermediate 7", "intermediate 4"], "is_a_saddle": true, "energy_kJ_per_mol": -0.5, "changing_bonds_ang": ["O–H 1.25", "O–H 1.17"]}, {"between": ["the reactants' complex", "intermediate 7"], "is_a_saddle": true, "energy_kJ_per_mol": 16.6, "changing_bonds_ang": ["Si–O 2.30"]}, {"between": ["intermediate 1", "an adduct"], "is_a_saddle": true, "energy_kJ_per_mol": 21.2, "changing_bonds_ang": ["O–H 1.18", "O–H 1.25"]}, {"between": ["the products' complex", "an adduct"], "is_a_saddle": true, "energy_kJ_per_mol": 22.3, "changing_bonds_ang": ["O–Si 2.33"]}]}, "starts_in_the_search": 9302, "series": ["Si–OSi(OH)₃, with OH or F on the centre, in which what changes is the number of F groups on the centre", "SiF–OSi(OH)₃, with F or OSi(OH)₃ on the centre, in which what changes is the number of OSi(OH)₃ groups on the centre", "SiF₃ bound to another Si through O, in which what changes is the group that leaves", "SiF₃ bound to a glass's dopant through O, in which what changes is the group that leaves", "MF₃–OM(OH)₃, in which what changes is the element M", "MF₃–OSi(OH)₃, in which what changes is the element M", "SiF₃–OSi(OH)₃ with each etchant"], "structures_ang": {"the separate cluster": ["O -0.281 1.280 1.276", "Si -0.908 -0.029 0.536", "O -2.305 0.234 -0.246", "O -1.263 -1.268 1.523", "O 0.275 -0.456 -0.522", "Si 1.671 -0.263 -1.237", "F 1.926 1.240 -1.670", "F 1.758 -1.148 -2.545", "F 2.882 -0.685 -0.307", "H -0.795 1.749 1.951", "H -2.367 0.950 -0.896", "H -0.592 -1.604 2.136"], "the reactants' complex": ["O -2.886 0.523 -0.535", "Si -2.186 0.138 -1.936", "O -1.069 1.213 -2.445", "O -3.304 0.062 -3.117", "O -1.450 -1.332 -1.834", "Si -0.715 -2.524 -1.105", "F -0.785 -2.471 0.476", "F -1.431 -3.891 -1.497", "F 0.790 -2.718 -1.557", "O 0.732 -0.156 -0.199", "P 1.931 0.471 -0.990", "O 1.459 0.372 -2.490", "O 2.018 1.990 -0.588", "O 3.247 -0.184 -0.797", "O 3.435 -2.623 0.442", "O -1.871 0.534 1.930", "O 1.796 -2.690 2.612", "O 0.703 -0.284 2.361", "O -1.579 3.227 1.452", "O -0.291 3.199 -0.874", "H -2.437 0.465 0.351", "H -0.875 2.014 -1.877", "H -4.022 -0.585 -3.045", "H 0.784 -0.147 0.819", "H 0.514 0.671 -2.625", "H 1.152 2.507 -0.682", "H 2.395 -2.702 1.819", "H 4.366 -2.726 0.690", "H -0.992 0.154 2.168", "H -2.495 0.222 2.602", "H 1.085 -1.194 2.536", "H 1.149 -3.395 2.453", "H 3.383 -1.744 -0.005", "H 1.252 0.348 2.851", "H -1.691 2.281 1.712", "H -1.058 3.628 2.164", "H -0.280 4.095 -1.244", "H -0.775 3.254 0.002"], "held point 1": ["O -2.843 0.552 -3.683", "Si -2.280 0.553 -2.158", "O -3.258 1.374 -1.165", "O -0.787 1.187 -2.275", "O -2.164 -0.998 -1.622", "Si -2.163 -2.325 -0.777", "F -1.805 -2.096 0.748", "F -3.594 -3.012 -0.788", "F -1.160 -3.403 -1.358", "O 0.995 -1.210 -0.432", "P 2.078 -0.589 -1.295", "O 1.450 -0.287 -2.734", "O 2.488 0.826 -0.680", "O 3.337 -1.370 -1.500", "O 4.638 -1.762 0.861", "O -3.385 0.755 1.462", "O 3.240 -0.296 2.661", "O 0.803 -0.783 1.981", "O -0.785 1.312 2.087", "O 0.329 2.319 -0.164", "H -3.699 0.142 -3.876", "H -3.323 1.132 -0.205", "H -0.412 1.671 -1.483", "H 0.207 0.021 2.090", "H 0.598 0.219 -2.676", "H 1.717 1.416 -0.449", "H 3.469 0.637 2.532", "H 4.215 -1.634 -0.028", "H -3.667 -0.153 1.659", "H -4.021 1.323 1.927", "H 1.747 -0.543 2.294", "H 3.792 -0.796 1.999", "H 5.558 -1.478 0.749", "H 0.883 -0.971 0.926", "H -1.738 1.095 1.925", "H -0.761 1.844 2.897", "H 0.399 3.286 -0.142", "H -0.098 2.043 0.689"], "intermediate 1": ["O -0.562 2.884 2.007", "Si 0.659 1.937 1.484", "O 2.018 2.244 2.345", "O 0.990 2.333 -0.063", "O 0.201 0.391 1.597", "Si 0.099 -1.134 2.161", "F -1.593 -1.008 2.382", "F 1.792 -1.374 2.052", "F 0.212 -1.532 3.739", "O -1.950 -1.892 -0.717", "P -0.661 -2.574 -0.426", "O -0.773 -4.148 -0.584", "O 0.479 -2.198 -1.407", "O -0.126 -2.355 1.020", "O -2.715 0.560 -0.770", "O -0.965 1.897 -1.965", "O -2.802 1.306 1.732", "O 0.568 -0.025 -3.168", "O 2.621 0.880 -1.600", "O 2.700 -1.603 -0.498", "H -1.455 2.467 1.963", "H 2.023 2.057 3.295", "H 1.676 1.826 -0.577", "H -2.384 -0.403 -0.733", "H -1.534 -4.554 -0.134", "H 1.458 -1.986 -1.008", "H -2.795 0.890 0.183", "H -1.981 1.136 -1.264", "H -0.468 1.234 -2.503", "H -0.313 2.174 -1.278", "H -3.673 1.474 2.126", "H -2.469 0.471 2.130", "H 0.586 -0.251 -4.110", "H 0.416 -0.866 -2.684", "H 3.376 1.305 -2.035", "H 1.988 0.625 -2.317", "H 2.816 -0.681 -0.843", "H 2.539 -1.504 0.465"], "saddle 1": ["O 1.503 0.356 3.122", "Si 0.506 -0.389 2.065", "O 0.286 -1.988 2.401", "O -0.942 0.343 2.200", "O 1.111 -0.423 0.575", "Si 1.421 0.362 -0.832", "F 2.658 -0.672 -1.355", "F 0.477 -0.334 -2.012", "F 2.578 1.492 -0.541", "O 0.226 1.624 -0.665", "P -0.891 2.344 -1.454", "O -1.372 3.502 -0.495", "O -0.492 2.900 -2.773", "O -2.097 1.351 -1.656", "O 0.100 -3.559 0.279", "O 2.358 -3.365 -0.915", "O -2.736 -0.297 0.272", "O -1.440 -2.215 -1.198", "O -1.123 3.024 2.111", "O 1.937 1.780 -3.478", "H 2.452 0.159 3.100", "H -0.104 -2.265 3.244", "H -0.991 1.336 2.212", "H -2.362 0.767 -0.878", "H -2.180 -0.086 1.063", "H -0.323 3.461 2.448", "H 1.022 -3.502 -0.176", "H 0.169 -3.041 1.135", "H 2.531 -2.412 -1.075", "H 3.102 -3.675 -0.375", "H -3.658 -0.318 0.573", "H 1.069 2.222 -3.333", "H -1.989 -1.615 -0.636", "H -0.568 -3.024 -0.329", "H -1.852 3.375 2.649", "H -1.307 3.318 0.488", "H 1.746 1.072 -4.109", "H -0.826 -1.608 -1.654"], "intermediate 2": ["O 1.566 0.428 2.944", "Si 0.553 -0.368 1.930", "O 0.352 -1.951 2.372", "O -0.908 0.347 2.122", "O 1.093 -0.475 0.432", "Si 1.448 0.451 -0.944", "F 2.733 -0.548 -1.440", "F 0.421 -0.457 -1.967", "F 2.526 1.481 -0.181", "O 0.150 1.612 -0.653", "P -0.937 2.322 -1.482", "O -1.417 3.534 -0.594", "O -0.462 2.795 -2.816", "O -2.164 1.355 -1.678", "O 0.171 -3.565 0.304", "O 2.463 -3.207 -0.804", "O -2.762 -0.295 0.258", "O -1.408 -2.246 -1.143", "O -1.190 3.047 2.010", "O 1.859 1.486 -2.584", "H 2.520 0.295 2.838", "H -0.019 -2.171 3.240", "H -0.971 1.336 2.117", "H -2.422 0.765 -0.900", "H -2.168 -0.084 1.022", "H -0.415 3.516 2.361", "H 1.082 -3.450 -0.159", "H 0.231 -3.040 1.160", "H 2.570 -2.263 -1.055", "H 2.590 -3.710 -1.623", "H -3.669 -0.298 0.600", "H 1.082 2.036 -2.887", "H -2.001 -1.680 -0.594", "H -0.530 -3.050 -0.290", "H -1.937 3.351 2.552", "H -1.376 3.375 0.396", "H 2.118 0.928 -3.336", "H -0.773 -1.601 -1.528"], "saddle 2": ["O 2.874 -0.479 2.151", "Si 1.306 -0.674 1.833", "O 0.896 -2.100 2.497", "O 0.344 0.472 2.543", "O 0.956 -0.711 0.209", "Si 1.035 0.644 -0.966", "F 2.685 0.345 -1.248", "F 0.624 -0.340 -2.243", "F 1.453 1.729 0.258", "O -0.672 1.028 -0.655", "P -2.108 0.919 -1.184", "O -3.049 1.110 0.063", "O -2.507 1.886 -2.243", "O -2.342 -0.549 -1.746", "O -1.741 -2.711 1.868", "O -2.345 -0.105 2.285", "O 4.478 1.043 0.658", "O -0.699 -2.369 -0.434", "O -0.559 2.339 -4.009", "O 1.160 2.061 -2.161", "H 3.482 0.109 1.624", "H -0.032 -2.415 2.433", "H 0.430 1.363 2.165", "H -1.842 -1.270 -1.301", "H 5.340 0.626 0.510", "H -0.527 1.624 -4.664", "H -2.351 -3.413 2.141", "H -2.162 -1.840 2.082", "H -2.781 0.634 0.912", "H -1.416 0.168 2.484", "H 3.969 0.883 -0.164", "H -1.374 2.168 -3.461", "H -0.328 -3.161 -0.862", "H -1.185 -2.644 0.425", "H 0.484 2.150 -2.941", "H -2.877 0.173 3.047", "H 1.256 2.936 -1.751", "H 0.128 -1.628 -0.152"], "intermediate 3": ["O 2.862 -0.712 1.998", "Si 1.289 -0.867 1.735", "O 0.846 -2.320 2.283", "O 0.347 0.262 2.475", "O 0.936 -0.817 0.074", "Si 1.039 0.655 -1.078", "F 2.677 0.332 -1.366", "F 0.620 -0.353 -2.336", "F 1.477 1.552 0.277", "O -0.630 1.066 -0.770", "P -2.095 0.869 -1.214", "O -2.970 1.067 0.078", "O -2.572 1.815 -2.261", "O -2.303 -0.606 -1.726", "O -1.763 -2.897 1.870", "O -2.355 -0.260 2.254", "O 4.459 0.897 0.631", "O -0.861 -2.520 -0.618", "O -0.658 3.295 -3.302", "O 1.218 2.110 -2.152", "H 3.471 -0.083 1.513", "H -0.102 -2.605 2.232", "H 0.458 1.172 2.152", "H -1.793 -1.346 -1.283", "H 5.325 0.491 0.472", "H -1.459 2.809 -2.950", "H -2.289 -3.582 2.311", "H -2.176 -2.025 2.082", "H -2.722 0.537 0.902", "H -1.425 -0.008 2.464", "H 3.973 0.807 -0.214", "H -0.737 4.207 -2.981", "H -0.636 -3.290 -1.163", "H -1.273 -2.854 0.222", "H 0.423 2.613 -2.629", "H -2.891 0.031 3.008", "H 1.991 2.110 -2.739", "H 0.298 -1.551 -0.250"], "saddle 3": ["O 2.951 -1.370 2.484", "Si 1.359 -1.391 2.123", "O 0.724 -2.545 3.073", "O 0.616 0.034 2.525", "O 1.178 -1.670 0.523", "Si 1.272 0.605 -1.191", "F 2.826 0.049 -1.454", "F 0.706 -0.652 -2.097", "F 1.780 1.120 0.310", "O -0.356 0.869 -0.584", "P -1.852 0.770 -0.948", "O -2.649 1.157 0.345", "O -2.283 1.684 -2.057", "O -2.221 -0.696 -1.354", "O -1.959 -2.720 2.554", "O -2.097 0.006 2.610", "O 3.488 2.521 -3.639", "O -1.259 -2.707 -0.045", "O -0.627 3.307 -2.912", "O 1.329 1.941 -2.182", "H 3.542 -0.797 1.975", "H -0.248 -2.710 2.996", "H 0.812 0.754 1.896", "H -1.854 -1.467 -0.806", "H 3.689 1.831 -4.291", "H -1.403 2.672 -2.559", "H -2.619 -3.258 3.017", "H -2.217 -1.775 2.679", "H -2.427 0.685 1.216", "H -1.112 0.080 2.693", "H 4.296 2.595 -3.106", "H -0.674 4.147 -2.422", "H -1.329 -3.553 -0.514", "H -1.634 -2.848 0.863", "H 0.243 2.800 -2.610", "H -2.471 0.494 3.360", "H 2.163 2.110 -2.701", "H 0.322 -2.073 0.230"], "the products' complex": ["O -3.554 2.282 -0.524", "Si -1.979 1.846 -0.500", "O -1.182 2.189 -1.884", "O -1.379 2.720 0.732", "O -1.806 0.221 -0.296", "Si -0.239 -1.206 2.873", "F 1.202 -1.234 3.790", "F -1.079 -0.874 4.229", "F -1.687 -1.146 1.981", "O 0.321 0.107 1.979", "P 1.709 0.799 1.757", "O 2.677 -0.080 1.051", "O 1.395 2.142 1.039", "O 2.207 1.296 3.177", "O -0.321 -3.523 -0.249", "O -1.213 0.376 -3.838", "O 1.584 2.236 -1.451", "O -0.230 -1.381 -1.589", "O 2.160 -0.467 -1.539", "O -0.003 -2.766 2.351", "H -4.150 1.856 -1.157", "H -1.213 1.537 -2.642", "H -0.433 2.607 0.957", "H 2.215 0.577 3.839", "H 1.532 2.180 -0.015", "H 0.738 -1.036 -1.571", "H -0.259 -3.283 0.710", "H -1.172 -3.979 -0.352", "H 2.451 -0.420 -0.587", "H -0.591 0.582 -4.554", "H 0.637 2.302 -1.713", "H 1.850 1.319 -1.694", "H -0.819 -0.716 -1.099", "H -0.274 -2.274 -1.055", "H 2.831 -0.975 -2.021", "H -0.856 -0.426 -3.419", "H 0.799 -3.192 2.691", "H -1.869 -0.196 0.593"], "saddle 4": ["O -2.209 -0.678 -2.483", "Si -0.964 -0.053 -1.635", "O -0.970 1.537 -1.964", "O 0.428 -0.786 -2.054", "O -1.190 -0.303 -0.027", "Si -2.161 -0.407 1.239", "F -3.435 0.487 0.768", "F -2.945 -1.773 1.508", "F -1.803 0.415 2.563", "O 2.276 -0.805 -0.138", "P 2.347 0.271 0.894", "O 1.733 1.614 0.427", "O 1.702 -0.128 2.268", "O 3.836 0.669 1.262", "O -0.003 2.786 1.735", "O 0.886 -3.173 0.450", "O -1.991 3.217 -0.002", "O 0.035 -3.588 -2.169", "O 1.384 2.711 -2.097", "O -0.446 -1.632 2.052", "H -2.440 -1.612 -2.366", "H -0.086 1.997 -2.094", "H 1.164 -0.784 -1.381", "H 4.425 -0.082 1.458", "H -0.777 2.957 1.123", "H 0.867 -0.691 2.224", "H -0.347 2.202 2.430", "H 0.981 2.100 1.023", "H 0.496 -3.424 -0.419", "H -0.053 -2.317 1.414", "H -2.828 2.834 0.304", "H 1.971 2.349 -2.779", "H 0.174 -2.627 -2.312", "H -0.911 -3.728 -2.327", "H 1.713 2.343 -1.249", "H 1.499 -2.437 0.231", "H -0.647 -2.105 2.877", "H -1.713 2.643 -0.753"], "intermediate 4": ["O -2.510 -0.316 -2.453", "Si -1.195 0.168 -1.609", "O -0.950 1.716 -2.059", "O 0.074 -0.788 -2.007", "O -1.451 0.112 -0.004", "Si -1.936 -0.876 1.221", "F -3.487 -0.775 1.714", "F -2.358 -2.145 0.167", "F -1.545 0.365 2.377", "O 2.069 -0.941 -0.206", "P 2.415 0.165 0.755", "O 1.865 1.537 0.474", "O 1.941 -0.356 2.188", "O 3.997 0.361 0.842", "O -0.190 2.467 1.641", "O 0.918 -3.101 0.529", "O -1.518 3.625 -0.180", "O -0.512 -3.505 -1.557", "O 1.555 2.528 -2.047", "O -0.866 -1.912 1.994", "H -2.950 -1.132 -2.170", "H 0.003 2.025 -2.140", "H 0.846 -0.803 -1.381", "H 4.504 -0.464 0.940", "H -0.757 2.962 0.923", "H 2.085 0.270 2.919", "H -0.720 1.675 1.935", "H 0.651 2.095 1.172", "H 0.396 -3.370 -0.319", "H 0.211 -2.729 1.157", "H -2.464 3.695 0.026", "H 2.132 2.058 -2.668", "H -0.307 -2.628 -1.953", "H -1.371 -3.353 -1.120", "H 1.787 2.172 -1.155", "H 1.460 -2.274 0.257", "H -0.368 -1.499 2.717", "H -1.452 2.974 -0.922"], "saddle 5": ["O 1.816 0.555 2.582", "Si 0.903 -0.619 1.892", "O 1.231 -2.118 2.506", "O -0.670 -0.333 2.266", "O 1.203 -0.776 0.328", "Si 1.934 -0.027 -0.991", "F 3.115 -1.128 -1.316", "F 0.765 -0.771 -2.003", "F 2.887 0.941 0.039", "O 0.174 1.636 -0.335", "P -1.151 2.036 -0.872", "O -1.983 2.904 0.146", "O -1.137 2.956 -2.135", "O -2.049 0.819 -1.323", "O 0.637 -4.061 0.626", "O -2.298 -1.227 0.335", "O -1.510 2.220 2.660", "O -0.692 -2.699 -1.047", "O 0.371 2.018 -3.973", "O 2.164 1.096 -2.246", "H 2.443 0.962 1.956", "H 0.945 -2.327 3.408", "H -0.957 0.602 2.418", "H -2.157 0.066 -0.670", "H -0.824 2.774 3.069", "H -0.573 2.591 -2.916", "H 1.460 -4.413 0.252", "H 0.915 -3.439 1.341", "H -3.183 -1.516 0.609", "H -1.804 -0.951 1.152", "H -2.277 2.280 3.254", "H 1.061 1.598 -3.383", "H -1.389 -2.202 -0.494", "H -0.122 -3.268 -0.383", "H -0.045 1.286 -4.453", "H -1.825 2.676 1.110", "H 2.721 1.843 -1.987", "H -0.098 -1.985 -1.420"], "intermediate 5": ["O 1.795 0.482 2.669", "Si 0.858 -0.673 1.969", "O 1.214 -2.192 2.518", "O -0.703 -0.407 2.428", "O 1.080 -0.739 0.395", "Si 1.673 0.210 -0.920", "F 2.923 -0.900 -1.198", "F 0.613 -0.645 -1.989", "F 2.653 1.163 0.121", "O 0.279 1.441 -0.543", "P -1.086 1.906 -0.971", "O -1.684 2.868 0.104", "O -1.116 2.756 -2.259", "O -2.080 0.728 -1.235", "O 0.680 -4.040 0.526", "O -2.317 -1.241 0.457", "O -1.422 2.210 2.625", "O -0.729 -2.638 -1.049", "O 0.450 2.036 -4.058", "O 2.142 1.189 -2.288", "H 2.339 0.952 2.008", "H 0.946 -2.447 3.413", "H -0.979 0.535 2.550", "H -2.179 0.002 -0.539", "H -0.730 2.736 3.060", "H -0.501 2.441 -3.062", "H 1.514 -4.329 0.124", "H 0.937 -3.451 1.276", "H -3.209 -1.522 0.715", "H -1.826 -0.988 1.285", "H -2.232 2.376 3.135", "H 1.154 1.653 -3.437", "H -1.413 -2.185 -0.451", "H -0.123 -3.217 -0.429", "H 0.113 1.289 -4.577", "H -1.579 2.605 1.073", "H 2.714 1.925 -2.031", "H -0.167 -1.890 -1.417"], "saddle 6": ["O 2.922 -0.599 2.635", "Si 1.373 -0.920 2.250", "O 0.976 -2.462 2.631", "O 0.271 -0.084 3.152", "O 1.131 -0.653 0.650", "Si 1.515 0.964 -0.210", "F 3.178 0.668 0.050", "F 1.837 2.485 -0.917", "F 1.458 1.691 1.337", "O -0.229 1.272 -0.343", "P -1.663 1.081 -0.804", "O -2.647 0.766 0.279", "O -2.104 2.405 -1.533", "O -1.710 -0.087 -1.878", "O -1.598 -3.025 1.592", "O -2.254 -0.605 2.318", "O -0.074 0.565 -3.760", "O -0.314 -2.135 -0.612", "O 0.008 3.318 -2.791", "O 1.539 0.136 -1.723", "H 3.408 -0.088 1.961", "H 1.594 -3.176 2.411", "H 0.340 0.882 3.051", "H -1.141 0.126 -2.708", "H 0.653 0.410 -3.091", "H 0.085 4.259 -3.007", "H -2.121 -3.826 1.751", "H -0.767 -3.116 2.108", "H -2.152 -1.573 2.038", "H -1.369 -0.351 2.707", "H -0.140 1.539 -3.790", "H 0.727 3.124 -2.148", "H -0.891 -1.550 -1.160", "H -0.905 -2.570 0.056", "H -1.350 2.841 -2.048", "H -2.399 -0.026 1.446", "H 2.394 -0.276 -1.905", "H 0.418 -1.411 0.005"], "intermediate 6": ["O 2.801 -0.413 2.214", "Si 1.250 -0.635 1.863", "O 0.806 -2.043 2.524", "O 0.243 0.528 2.456", "O 1.006 -0.736 0.193", "Si 1.087 0.700 -1.085", "F 2.741 0.358 -1.304", "F 0.697 -0.448 -2.237", "F 1.486 1.651 0.256", "O -0.617 1.024 -0.761", "P -2.057 0.792 -1.244", "O -2.996 1.097 -0.023", "O -2.490 1.659 -2.386", "O -2.252 -0.714 -1.655", "O -1.785 -2.701 2.072", "O -2.437 -0.054 2.255", "O 4.478 0.959 0.688", "O -0.797 -2.513 -0.412", "O -0.628 2.753 -3.684", "O 1.174 2.041 -2.208", "H 3.438 0.126 1.663", "H -0.135 -2.345 2.460", "H 0.339 1.399 2.035", "H -1.721 -1.414 -1.167", "H 5.319 0.489 0.573", "H -0.536 2.333 -4.557", "H -2.310 -3.363 2.548", "H -2.221 -1.825 2.211", "H -2.784 0.635 0.852", "H -1.508 0.221 2.450", "H 3.986 0.817 -0.148", "H -1.453 2.327 -3.220", "H -0.578 -3.325 -0.894", "H -1.230 -2.777 0.441", "H 0.226 2.429 -3.047", "H -2.978 0.286 2.984", "H 2.047 2.168 -2.606", "H 0.389 -1.487 -0.098"], "saddle 7": ["O 2.753 -0.285 2.559", "Si 1.265 -0.677 2.055", "O 0.730 -1.904 2.983", "O 0.193 0.570 2.295", "O 1.321 -1.050 0.458", "Si 1.238 1.002 -1.384", "F 2.906 0.751 -1.461", "F 1.028 -0.395 -2.224", "F 1.471 1.701 0.099", "O -0.482 1.007 -0.991", "P -1.856 0.513 -1.443", "O -2.881 0.849 -0.328", "O -2.350 1.210 -2.723", "O -1.879 -0.998 -1.774", "O -1.814 -2.617 2.228", "O -2.441 0.042 2.056", "O 4.559 0.426 0.723", "O -0.763 -2.681 -0.238", "O -1.155 3.299 -3.373", "O 1.148 2.254 -2.475", "H 3.447 -0.039 1.886", "H -0.187 -2.234 2.827", "H 0.334 1.315 1.685", "H -1.446 -1.675 -1.129", "H 5.192 -0.281 0.523", "H -1.130 3.418 -4.336", "H -2.413 -3.243 2.662", "H -2.255 -1.735 2.245", "H -2.703 0.514 0.630", "H -1.500 0.297 2.247", "H 4.032 0.534 -0.095", "H -1.889 2.115 -3.020", "H -0.633 -3.558 -0.631", "H -1.229 -2.812 0.630", "H -0.238 3.020 -3.109", "H -2.991 0.500 2.710", "H 1.981 2.523 -2.890", "H 0.636 -1.678 0.125"], "intermediate 7": ["O 1.090 -0.783 2.606", "Si 0.370 -2.110 1.957", "O 1.090 -3.496 2.446", "O -1.151 -2.210 2.502", "O 0.367 -1.983 0.333", "Si 1.183 -1.683 -1.048", "F 2.697 -1.580 -0.294", "F -0.266 -1.683 -1.955", "F 1.718 -2.924 -1.949", "O -1.528 1.181 -0.166", "P -2.711 0.188 0.120", "O -2.743 -0.321 1.513", "O -4.038 0.939 -0.229", "O -2.611 -0.927 -0.993", "O -3.986 1.903 -2.649", "O 2.541 1.636 -0.160", "O 3.703 -0.576 2.087", "O 0.367 1.572 1.504", "O -0.420 1.277 -2.682", "O 1.423 -0.073 -1.593", "H 2.078 -0.680 2.494", "H 2.021 -3.647 2.226", "H 3.590 -0.829 1.151", "H -1.708 -1.216 -1.278", "H -0.801 1.316 0.548", "H -0.937 1.421 -1.857", "H -4.162 2.857 -2.687", "H -4.061 1.338 -1.164", "H 2.644 2.478 -0.632", "H -1.792 -1.536 2.151", "H 3.983 0.353 2.061", "H 0.678 0.444 -2.100", "H 0.587 0.742 2.005", "H 0.168 2.250 2.168", "H -0.100 2.154 -2.947", "H 1.810 1.777 0.492", "H 1.976 0.625 -1.023", "H -3.069 1.806 -2.959"]}, "run_times": ["search by a learned potential (OrbMol-v2) plus a model of solvation (38 atoms): 928 s on 32 vCPUs (Intel Xeon).", "convergence of saddles, with the descents to their ends, by B3LYP-D4 in C-PCM water, in PySCF, 13 runs (38 atoms): 729 to 4,664 s each on 16 vCPUs (AMD EPYC, Intel Xeon).", "relaxation of the lowest candidates by B3LYP-D4 in C-PCM water, in PySCF, 16 runs (38 atoms): 93 to 1,773 s each on 16 vCPUs (AMD EPYC, Intel Xeon).", "vibrations by B3LYP-D4 in C-PCM water, in PySCF, 38 runs (38 atoms): 1,042 to 2,884 s each on 32 vCPUs (AMD EPYC, Intel Xeon).", "def2-TZVPD single points in PySCF, in four functionals in SMD water, and in ωB97M-V also in C-PCM and a vacuum, 25 runs (38 atoms): 931 to 2,249 s each on 16 vCPUs (AMD EPYC, Intel Xeon).", "search by a learned potential (OrbMol-v2) plus a model of solvation, 5 runs (11 to 26 atoms): 78 to 1,265 s each on 16 vCPUs (AMD EPYC, Intel Xeon).", "relaxation of the lowest candidates by B3LYP-D4 in C-PCM water, in PySCF, 4 runs (8 to 12 atoms): 57 to 437 s each on 4 vCPUs (AMD EPYC).", "vibrations by B3LYP-D4 in C-PCM water, in PySCF, 4 runs (11 to 26 atoms): 85 to 778 s each on 16 vCPUs (AMD EPYC, Intel Xeon).", "relaxation of the lowest candidates by B3LYP-D4 in C-PCM water, in PySCF, 2 runs (26 atoms): 303 to 778 s each on 8 vCPUs (AMD EPYC).", "def2-TZVPD single points in PySCF, in four functionals in SMD water, and in ωB97M-V also in C-PCM and a vacuum, 6 runs (8 to 26 atoms): 118 to 909 s each on 4 vCPUs (AMD EPYC, Intel Xeon).", "search by a learned potential (OrbMol-v2) plus a model of solvation, 2 runs (8 to 9 atoms): 161 to 208 s each on 4 vCPUs (AMD EPYC).", "vibrations by B3LYP-D4 in C-PCM water, in PySCF, 2 runs (8 to 9 atoms): 62 to 79 s each on 4 vCPUs (AMD EPYC)."]}